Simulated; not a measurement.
{"formula": "Ta2Pd3Se8", "space_group": "Pbam", "property": "point defect", "of": {"defect": "Ni on Ta's site"}, "method": {"name": "r²SCAN supercell at one k-point, searched from several starting structures in PBEsol, corrected for its size, and set against HSE06's band edges", "program": "VASP 6.6.1, with our DFT code for the band edges and the permittivity, our DFT code for the search for higher spins, and pydefect 0.10.1 for the correction", "known_error": "Twenty-nine levels of Ti to Cu, nearly all in tetrahedral semiconductors, were 0.2 eV from measured ones on average, but both in gaps of over 3.5 eV were 0.8 too high; formation energies were 0.5 eV off for Schottky and Frenkel pairs, nearly all in halides, and a like calculation of neutral oxygen vacancies was 0.8 eV off."}, "notes": ["Charges from +3 to −3 were calculated, in a supercell of 78 atoms whose images lie 10.7 Å apart. There, at one mean-value k-point, away from Γ, VASP relaxed 36 defect structures with PBEsol, and then, with r²SCAN, the best at each charge that the defect held. A relaxation stops, often at its first step in the second functional, once it is predicted to gain under 4 meV more in the first or 8 meV in the second, and that gain is counted. One that runs out of steps may have up to 50 meV left. The size correction (after Kumagai and Oba) uses a static permittivity of 11.5 to 17.7 by axis.", "Only the nearest neighbours are listed, so longer bonds may be left out."], "structure": {"cell": {"a": 11.053, "b": 15.456, "c": 3.583}, "sites": [["Pd", "2a", 0, 0, 0], ["Pd", "4g", 0.1406, 0.2782, 0], ["Ta", "4h", 0.2007, 0.8769, 0.5], ["Se", "4g", 0.0322, 0.8434, 0], ["Se", "4g", 0.2223, 0.9996, 0], ["Se", "4h", 0.0679, 0.3759, 0.5], ["Se", "4h", 0.2334, 0.7134, 0.5]], "relaxed_in": "r²SCAN", "starting_structure": "a calculated one from the Materials Project"}, "values": {"host_band_gap_eV": 1.24, "stable_charges": null, "transition_levels": [{"charges": "+1/0", "above_valence_band_eV": null, "below_conduction_band_eV": null}, {"charges": "0/-1", "above_valence_band_eV": null, "below_conduction_band_eV": null}], "formation_energy_with_fermi_level_at_valence_band_top_eV": {"+1": null, "0": null, "-1": 2.71, "-2": 3.98, "-3": 5.42}, "formation_energy_with_fermi_level_in_mid_gap_eV": null, "growth_for_these_energies": {"favours_the_defect": "most", "chemical_potentials_from_elements_at_0_K_eV": {"Ni": -0.59, "Ta": -2.98}, "in_equilibrium_with": ["solid PdSe from the Materials Project", "solid Ni₃Se₄ from the Materials Project", "solid PdSe₂ from the Materials Project"]}}, "ground_state": {"method": "r²SCAN", "program": "our DFT code", "energy_above_hull_meV_per_atom": 0, "magnetic_order": "none"}, "notes_on_the_results": {"notes": ["Aligned by the mean electrostatic potential, HSE06's valence-band top lies 0.27 eV below r²SCAN's, and its conduction-band bottom 0.18 eV above r²SCAN's, whose gap is 0.79 eV with the supercell's settings. These values leave out spin–orbit coupling, which narrows the ground state's gap by 0.02 eV. Unless it is said below, a deep level stays put while those edges move, so its depth changes by that edge's shift.", "At a charge of −1, it has 6 Se at 2.44 to 2.51 Å and 2 Pd at 3.09 Å, where Ta had 6 Se at 2.55 to 2.64 Å and 2 Pd at 2.93 Å. At a charge of 0, with one unpaired electron and 50% of the atoms' spin on one Ni and one Pd, it has 6 Se at 2.44 to 2.59 Å and 1 Pd at 2.86 Å, where Ta had 6 Se at 2.55 to 2.64 Å and 2 Pd at 2.93 Å (of which 1 Pd is now 3.14 Å away). At a charge of +1, it has 6 Se at 2.42 to 2.59 Å and 1 Pd at 2.79 Å, where Ta had 6 Se at 2.55 to 2.64 Å and 2 Pd at 2.93 Å (of which 1 Pd is now 3.21 Å away).", "At a charge of −3 it or the atoms near it can rearrange, but the best such structure that was found seems to miss being stable by 0.23 eV (which isn't settled) where it comes nearest: it has 4 Se at 2.35 Å, where Ta had 6 Se at 2.55 to 2.64 Å and 2 Pd at 2.93 Å (of which 2 Pd are now 3.53 Å away and 2 Se are now 3.08 to 3.71 Å away), and lies 0.7 Å off the site.", "Where a closed shell's last filled and first empty orbitals lay close in energy and were at least partly localised, our DFT code relaxed it in r²SCAN both without spin and as a triplet. For the charge of +1, where they lay 0.34 eV apart, the triplet lies 0.32 eV higher than the closed shell once the spread carriers have moved with the band edges (0.05 eV higher before). So the spin at +1 is unsure in r²SCAN. For the charge of −1, where they lay 0.54 eV apart, the triplet lies 0.07 eV higher than the closed shell. So the spin at −1 is unsure in r²SCAN. For the charge of −3, where they lay 0.12 eV apart, the triplet puts an electron into the conduction band, and so isn't counted as a state of the defect; its total energy is 0.07 eV lower than the closed shell's. With the true, wider gap the defect might hold such a triplet, so the spin at −3 is unsure in r²SCAN. No state with opposed spins and no net moment was sought.", "Where Ni has a partly filled d or f shell, its levels are less sure, since r²SCAN misplaces such a shell. The spin isn't settled, since with three unpaired electrons the charge of 0 lies only about 0.15 eV higher than with one; and with two unpaired electrons the charge of −1 lies only about 0.02 eV higher than with none. Not every starting structure settled in the search for a distortion that traps a hole at a charge of −3, so a lower state at a charge of −2 may have been missed.", "This method gives each carrier all of its band edge's move from r²SCAN to HSE06, or none of it, though a carrier may really take a part. Carriers that several atoms near the defect share are given none, which may leave the calculated state too low at a charge of +3, +2, +1 and 0. Carriers in a wide orbital are given all of it, which raises the calculated state by 1.1 eV at a charge of +3 and 0.8 eV at +2, and may be too much. So the energy at a charge of +3, +2, +1 or 0 turns on that, and isn't settled. That leaves the list of stable charges and the levels (+1/0) and (0/−1) unsettled.", "With two or more holes, this defect may have a lower structure than the search found, since the atoms around it can then bond or move in more ways than were tried. So the values that this is likeliest to change aren't given, and the others are for the structures that were found.", "The remaining notes are on the crystal's structure and ground state.", "At its size, the gap in r²SCAN is typically 20 to 40% too narrow, by our tests, and can be under half the real one."]}, "run_times": {"this_property": ["Our DFT code, r²SCAN single point (26 atoms, 20 k-points): 28 s on 4 vCPUs (AMD EPYC).", "Our DFT code, HSE06 single point with band energies (26 atoms, 24 k-points, bands at 5 k-points): 6.0 min on 32 vCPUs (AMD EPYC).", "Our DFT code, HSE06 single point (26 atoms, 24 k-points): 4.1 min on 32 vCPUs (AMD EPYC).", "Our DFT code, r²SCAN single point with band energies (26 atoms, 32 k-points, bands at 4 k-points): 44 s on 4 vCPUs (AMD EPYC).", "Our DFT code, r²SCAN DFPT Γ-point phonons, permittivity and Born charges with their ground state (26 atoms, 40 k-points, 144-point k-mesh for the density and further k-points of its own for the field's response): 18 s on one H100 GPU.", "pydefect, finite-size charge corrections, 44 runs: 2 to 4 s each on 4 vCPUs, summing to 1.9 min.", "Our DFT code, r²SCAN relaxation of a supercell's atoms, to compare its spins, 3 runs (78 atoms, 1 k-point): from 1.7 min (1 step) to 4.2 min (2 steps) on 4 vCPUs (Intel Xeon), summing to 9.8 min.", "Our DFT code, r²SCAN relaxation of a supercell's atoms, to compare its spins, 3 runs (78 atoms, 1 k-point, spin-polarised): from 99 s (3 steps) to 7.8 min (6 steps) on 16 vCPUs (Intel Xeon), summing to 13 min.", "Its runs, timed or not, include those on the perfect crystal, and any on an element, but not those behind its hull of competing phases."]}}